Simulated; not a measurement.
{"formula": "BaAu4Ge3", "space_group": "P4/mmm", "property": "plasma frequency and Fermi velocity", "method": {"name": "r²SCAN", "program": "The DFT code and BoltzTraP2 26.3.1", "known_error": "In our tests on 28 metals, its plasma frequencies missed the measured ones by 13% in the median and were mostly too high, most of all in the magnets Fe and FeSn, at 1.7 and 2.6 times the measured."}, "notes": ["BoltzTraP2 interpolated the bands from 292 irreducible k-points. The sums over the Fermi surface are at 300 K, without spin–orbit coupling. The plasma frequency is Drude's, unscreened. All electrons are taken to have one mean free path λ, which isn't calculated. Correlations that make electrons heavier are left out."], "structure": {"cell": {"a": 4.608, "c": 8.154}, "sites": [["Ba", "1a", 0, 0, 0], ["Au", "4i", 0, 0.5, 0.3196], ["Ge", "1b", 0, 0, 0.5], ["Ge", "2h", 0.5, 0.5, 0.1652]], "relaxed_in": "r²SCAN", "starting_structure": "a calculated one from the Alexandria database"}, "values": {"plasma_frequency_eV": 4.91, "rms_fermi_velocity_1e5_m_per_s": 6.97, "resistivity_times_mean_free_path_1e-16_ohm_m2": 15.1, "lowest_plasma_frequency_eV": 4.09, "highest_plasma_frequency_eV": 5.28, "resistivity_times_mean_free_path_along_best_axis_1e-16_ohm_m2": 13.0, "resistivity_times_mean_free_path_along_worst_axis_1e-16_ohm_m2": 22.2}, "ground_state": {"method": "r²SCAN", "program": "dft", "energy_above_hull_meV_per_atom": 89, "magnetic_order": "none"}, "notes_on_the_results": {"notes": ["The plasma frequency is 5.28 eV in the ab plane and 4.09 along c, with a root mean square of 4.91. On their own k-mesh, these sums have 0.41 states per eV and atom at the Fermi level.", "The resistivity times λ is 13.0 × 10⁻¹⁶ Ω m² in the ab plane and 22.2 along c, with a harmonic mean of 15.1."]}, "run_times": {"this_property": ["r²SCAN single point with band energies, 2 runs (8 atoms, 294 k-points): 23 s (bands at 50 k-points) and 26 s (bands at 126 k-points) on 4 vCPUs (Intel Xeon).", "r²SCAN single point with band energies, 3 runs (8 atoms, 294 k-points): from 9 s (bands at 292 k-points) to 12 s (bands at 320 k-points) on 16 vCPUs, summing to 32 s.", "BoltzTraP2, band interpolation and Boltzmann transport, 3 runs (8 atoms, 5 bands): from 7 s (50 irreducible k-points) to 8 s (126 irreducible k-points) on 4 vCPUs (AMD EPYC), summing to 22 s.", "Together these used 13 vCPU-minutes."]}}